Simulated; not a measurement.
{"formula": "C13H8ClNO4", "space_group": "Cc", "property": "Bader charges", "method": {"name": "r²SCAN+rVV10, with Bader's analysis of the density", "program": "our DFT code", "known_error": "In our tests on over 100 crystals, our DFT code's and VASP's mean charges of an element differed by 0.01 e in the median, and by about 0.3 e at most, in perchlorates, where our DFT code's match a calculation with all the electrons."}, "notes": ["Sites are numbered by element in the order of the structure's list, and are given only where an element's atoms differ by 0.05 e or more.", "A Bader charge is not an oxidation state: in a salt it's usually smaller, and in an alloy it also counts how the atoms share the space.", "Our own script averages the atoms' charges, and gives any maximum of the density on a bond between two like atoms of a non-metal or metalloid to those atoms.", "The remaining notes are on the crystal's structure and ground state.", "In a crystal of molecules, the gap in r²SCAN+rVV10 was typically 35 to 45% narrower than by G₀W₀ in our tests."], "structure": {"cell": {"a": 8.295, "b": 11.116, "c": 13.498, "beta": 109.01}, "sites": [["C", "4a", 0, 0.0562, 0], ["C", "4a", 0.0025, 0.1095, 0.8267], ["C", "4a", 0.1596, 0.1076, 0.0412], ["C", "4a", 0.1623, 0.1613, 0.8706], ["C", "4a", 0.1782, 0.2423, 0.5119], ["C", "4a", 0.222, 0.1822, 0.4347], ["C", "4a", 0.2431, 0.1621, 0.9784], ["C", "4a", 0.2843, 0.2457, 0.6151], ["C", "4a", 0.378, 0.1228, 0.4618], ["C", "4a", 0.4027, 0.2327, 0.0221], ["C", "4a", 0.4235, 0.4426, 0.3922], ["C", "4a", 0.4383, 0.184, 0.6416], ["C", "4a", 0.4855, 0.1228, 0.5653], ["H", "4a", 0.1061, 0.4246, 0.0866], ["H", "4a", 0.1355, 0.1805, 0.3549], ["H", "4a", 0.2243, 0.2027, 0.8201], ["H", "4a", 0.2463, 0.2961, 0.6726], ["H", "4a", 0.4134, 0.0758, 0.4016], ["H", "4a", 0.4416, 0.4877, 0.5509], ["H", "4a", 0.4421, 0.3903, 0.2425], ["H", "4a", 0.5219, 0.1834, 0.7222], ["O", "4a", 0.0229, 0.3052, 0.4817], ["O", "4a", 0.1576, 0.0687, 0.2085], ["O", "4a", 0.4, 0.1088, 0.1876], ["O", "4a", 0.4179, 0.3177, 0.0798], ["N", "4a", 0.245, 0.095, 0.1539], ["Cl", "4a", 0.2268, 0.489, 0.8384]], "relaxed_in": "r²SCAN+rVV10", "starting_structure": "a measured one from the Crystallography Open Database"}, "values": {"mean_charges_e": {"C": 0.19, "H": 0.09, "O": -0.84, "N": 0.38, "Cl": -0.22}, "charges_of_unlike_sites_e": {"C1": 0.07, "C2": 0.04, "C3": 0.26, "C4": 0.02, "C5": 0.39, "C6": 0.0, "C7": 0.03, "C8": 0.0, "C9": -0.02, "C10": 1.68, "C11": 0.06, "C12": -0.03, "C13": -0.03, "H1": 0.06, "H2": 0.08, "H3": 0.09, "H4": 0.07, "H5": 0.08, "H6": 0.16, "H7": 0.13, "H8": 0.06, "O1": -1.17, "O2": -0.48, "O3": -0.48, "O4": -1.22}, "mean_basin_volumes_Å3": {"C": 10.0, "H": 6.7, "O": 16.4, "N": 7.4, "Cl": 31.2}}, "ground_state": {"method": "r²SCAN+rVV10", "program": "our DFT code", "energy_above_hull_meV_per_atom": 400, "magnetic_order": "none"}, "notes_on_the_results": {"notes": ["The basins leave out 2% of the cell, where the density is under 0.001 electrons per bohr³.", "The remaining notes are on the crystal's structure and ground state.", "Its volume ends 7% smaller and its cell's b ends 6% shorter than in the measured structure from which it began. The calculation leaves out thermal and zero-point expansion."]}, "run_times": {"this_property": ["Our DFT code, r²SCAN+rVV10 single point with Bader charges (54 atoms, 75 k-points): 35 s on 16 vCPUs (AMD EPYC)."]}}